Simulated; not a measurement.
{"formula": "KCeCuCl6", "space_group": "C2/c", "property": "band gap", "method": {"name": "HSE06, without phonons or spin–orbit coupling", "program": "dft", "known_error": "In our tests on 44 magnetic insulators of 3d metals, HSE06 missed the measured gap, mostly an edge of absorption, by 0.7 eV on average, and was usually too wide."}, "notes": ["Coordinates of k are in the reciprocal axes of the conventional cell.", "The remaining notes are on the crystal's structure and ground state.", "r²SCAN leaves the 4f electron of trivalent Ce at the Fermi level, which can make an insulator a metal. A partly filled 4f shell has several states in r²SCAN, and a calculation can end in one that is up to 0.1 eV per atom above the lowest. r²SCAN binds monovalent Cu in halides too weakly against divalent Cu and the metal, by 0.3 to 0.5 eV for each Cu atom in our tests against measurement. So it makes the real CuCl, CuBr and CuI unstable, and halides with less Cu too stable.", "Without a U, r²SCAN+rVV10 can turn an insulating oxide or halide with moments into a metal.", "r²SCAN+rVV10 can give a metal moments that are too large, or that the real one lacks, and can choose the wrong order."], "structure": {"cell": {"a": 6.933, "b": 11.196, "c": 13.445, "beta": 93.9}, "sites": [["K", "4a", 0, 0, 0], ["Ce", "4e", 0, 0.3367, 0.25], ["Cu", "4e", 0, 0.6778, 0.25], ["Cl", "8f", 0.1268, 0.4705, 0.8616], ["Cl", "8f", 0.1668, 0.1755, 0.8491], ["Cl", "8f", 0.1916, 0.1868, 0.3723]], "relaxed_in": "r²SCAN+rVV10", "starting_structure": "a calculated one from the Alexandria database"}, "values": {"band_gap_eV": 1.31, "gap_type": "direct", "valence_top_at": "zone-boundary point k = (0, 1, 0)", "conduction_bottom_at": "zone-boundary point k = (0, 1, 0)", "least_direct_gap_eV": 1.31, "sizes_of_the_largest_moments_within_atomic_spheres_μB": {"Ce": 0.97, "Cu": 0.69}}, "ground_state": {"method": "r²SCAN+rVV10", "program": "dft", "energy_above_hull_meV_per_atom": 78, "band_gap_eV": 0.0, "magnetic_order": "ferrimagnetic", "kind_of_order_is_decided_in_this_method": false}, "notes_on_the_results": {"notes": ["Both edges belong to the spin of the positive moments.", "The structure was relaxed as a metal's, since r²SCAN+rVV10 leaves it no gap.", "The remaining notes are on the crystal's structure and ground state.", "The crystal's relaxation began in space group P-31c with 18 atoms in the primitive cell, and didn't keep that symmetry.", "The ground state's Fermi level lies less than 0.1 eV above a gap of about 0.8 eV, with 2 electrons between them for every 18 atoms, and less than 0.1 eV below a gap of about 0.9 eV, with 2 holes between them for every 18 atoms."]}, "run_times": {"this_property": ["HSE06 single point with band energies, with its SCF unconverged, 2 runs (18 atoms, 32 k-points, spin-polarised): 3.4 min (bands at 8 k-points) and 3.9 min (bands at 5 k-points) on 32 vCPUs (Intel Xeon).", "HSE06 single point with band energies, 2 runs (18 atoms, 32 k-points, spin-polarised): 64 min (bands at 5 k-points) and 68 min (bands at 8 k-points) on 32 vCPUs (Intel Xeon).", "Together these used 74 vCPU-hours."]}}